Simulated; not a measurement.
{"formula": "Y2Pt", "space_group": "Pnma", "property": "optical response and colour of a metal", "method": {"name": "r²SCAN", "program": "dft", "known_error": "In our tests on 21 metals, its reflectance near 633 nm missed the measured one by 4 percentage points in the median, but by 19 to 28 in copper, TiN and AuAl₂, and in an earlier test by 38 in VN."}, "notes": ["The spectrum is that of independent particles, without local fields or spin–orbit coupling. The free electrons' damping isn't calculated, but taken as 0.1 eV. The transitions between bands are smeared by 0.1 eV, and their lifetimes, which would smooth peaks and dips, are left out.", "A reflectance is a flat surface's at normal incidence, and the colour is that of its mirror reflection in daylight. They and ε are means over polarisations. The film is free-standing and has that mean ε, and the sunlight is AM1.5G. The sphere is far smaller than the wavelength, and a value for a range is a mean over photon energy.", "The lowest plasmon is taken as the first energy at which ε₁ rises through zero with an ε₂ under 2, or under 5 if that zero is sharp. The strongest peak of energy loss can lie far higher. Over 8 eV ε₁ often grazes zero, so the plasmon can be many eV wide, and another zero could have counted. Its energy hasn't been tested against measurement."], "values": {"unscreened_plasma_energy_of_free_electrons_eV": 2.51, "least_unscreened_plasma_energy_over_polarisations_eV": 1.81, "polarisation_of_plasmon_and_onset": "along b", "lowest_plasmon_eV": 12.79, "interband_onset_eV": null, "reflectance_percent": {"450 nm": 40, "550 nm": 52, "633 nm": 53, "650 nm": 52}, "permittivity_at_633_nm": {"ε1": 0.93, "ε2": 19}, "interband_ε2": {"0.5 eV": 64, "0.75 eV": 35, "1 eV": 19, "1.25 eV": 14, "1.5 eV": 17, "2 eV": 19, "3 eV": 6.9, "5 eV": 10}, "colour_CIELAB": {"L*": 77, "a*": -2, "b*": 12, "C*": 13}, "sunlight_absorbed_by_an_opaque_piece_percent": 49, "daylight_through_a_10_nm_film_percent": 30, "width_of_hyperbolic_range_eV": 0.0, "absorption_of_a_small_sphere_in_water_um2_per_um3": {"400 to 700 nm": 22, "700 to 1350 nm": 7.2}, "mean_interband_ε2_from_800_to_2500_nm": 26}, "structure": {"cell": {"a": 7.151, "b": 4.802, "c": 8.8}, "sites": [["Y", "4c", 0.0085, 0.25, 0.166], ["Y", "4c", 0.1428, 0.25, 0.5826], ["Pt", "4c", 0.2412, 0.25, 0.9083]], "relaxed_in": "r²SCAN", "starting_structure": "a calculated one from the Materials Project"}, "ground_state": {"method": "r²SCAN", "program": "dft", "energy_above_hull_meV_per_atom": 0, "magnetic_order": "none"}, "notes_on_the_results": {"notes": ["The free electrons' plasma energy is 2.51 eV (1.8 along a, 3.1 along b and 2.5 along c). The plasmon is given for light polarised along b, where the crystal conducts best. That polarisation's ε₁ first rises through zero at 1.20 eV, but with an ε₂ of 12 that is too damped to count as a plasmon. The lowest zero that is sharp, or has little loss, is the plasmon at 12.79 eV.", "Up to 8 eV, the mean ε₂ of the transitions between bands has local peaks of 19 at 1.8 eV, 10 at 3.8 eV and 10 at 5.0 eV. For light polarised along b, the ε₂ of the transitions between bands is already over 1 at 0.3 eV, the lowest energy that is looked at, so no onset is given. A clear window, in which it stays under 1 just above the plasmon, is looked for only where the plasmon lies under 5 eV.", "At 633 nm, by axis, ε is 4.1 + 22i along a, −3.2 + 16i along b and 1.9 + 19i along c. Depending on the polarisation, it reflects 52% along a, 55% along b and 52% along c, a contrast of 3 points.", "Between 0.5 and 5 eV, a small sphere of it in water absorbs with its most prominent peak at 2.97 eV, where its cross-section for each volume is 31 μm² per μm³ and ε is −2.0 + 7.6i for the polarisation that absorbs most. By 5 eV that cross-section has risen further, to 46. The sphere's plasmon needs ε₁ near −3.5 and a small ε₂.", "From 2.60 eV to 3.12 eV, ε₁ is negative for one polarisation and positive for another, and that is the widest of several such stretches. But to count as hyperbolic it has to be larger in size than ε₂ in both, and no such range is 0.05 eV wide. Within that stretch it comes nearest at 2.84 eV, where ε is −3.2 + 9.5i along a, 1.8 + 5.4i along b and 0.74 + 8.5i along c."]}, "run_times": {"this_property": ["r²SCAN single point with independent-particle optics (12 atoms, 200 k-points, 144 empty bands): 48 min on 4 vCPUs (AMD EPYC)."]}}